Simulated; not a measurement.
{"formula": "Li3TaO4", "space_group": "C2/c", "property": "core-level binding energy in X-ray photoemission", "of": {"line": "O 1s"}, "method": {"name": "HSE06 without the valence electrons' spin–orbit coupling, with a core electron taken out of one atom in a supercell of 64 atoms, and the valence electrons relaxed (ΔSCF)", "program": "dft", "known_error": "In our tests without moments, this calculation in HSE06 missed 25 measured lines of B to Ti by 0.45 eV on average, mostly on the low side."}, "notes": ["The hole leaves the supercell charged. The DFT code adds 0.69 eV for its periodic images, with the electrons' permittivity of 3.4 to 3.8 that it gives in r²SCAN.", "Counted from the valence band's top, an energy tells as much of that top as of the atom's charge, and a spectrum that is counted from the Fermi level would lie higher.", "The sites of O are numbered as the structure lists them, and a value without a site is the mean over its atoms.", "The energies are the calculation's own, with no measured line to set their scale. In the supercell, the DFT code's search for a lower state of the electrons was off. Satellites, vibrations and surfaces are left out.", "The remaining notes are on the crystal's structure and ground state.", "In a wide-gap oxide of Ti, V, Nb, Ta, Mo or W, the gap in r²SCAN is typically 0 to 15% below the measured edge of absorption, by our tests."], "values": {"binding_energy_from_the_valence_band_top_eV": 526.4, "binding_energy_from_the_valence_band_top_by_site_eV": {"O1": 526.48, "O2": 526.34, "O3": 526.47, "O4": 526.32}, "counted_from": "the valence band's top"}, "structure": {"cell": {"a": 8.481, "b": 8.495, "c": 9.28, "beta": 117.08}, "sites": [["Li", "8f", 0.0411, 0.1021, 0.1251], ["Li", "8f", 0.1809, 0.3767, 0.3636], ["Li", "8f", 0.1868, 0.1186, 0.8863], ["Ta", "8f", 0.0796, 0.3583, 0.6248], ["O", "8f", 0.0578, 0.3905, 0.1126], ["O", "8f", 0.0605, 0.1373, 0.6178], ["O", "8f", 0.1657, 0.3761, 0.8625], ["O", "8f", 0.1956, 0.1249, 0.3678]], "relaxed_in": "r²SCAN", "starting_structure": "a measured one from the Crystallography Open Database"}, "ground_state": {"method": "r²SCAN", "program": "dft", "energy_above_hull_meV_per_atom": 0, "magnetic_order": "none"}, "notes_on_the_results": {"notes": ["The same calculation in plain r²SCAN gives a mean of 527.83 eV. Part of that difference is the core's own, and alike in all of the element's crystals."]}, "run_times": {"this_property": ["HSE06 single point (32 atoms, 12 k-points): 34 s on 16 vCPUs (AMD EPYC).", "r²SCAN DFPT permittivity and Born charges with their ground state (32 atoms, 32 k-points): 65 s on 16 vCPUs (AMD EPYC).", "pydefect, image-charge correction: 2 s on 4 vCPUs (AMD EPYC).", "HSE06 ΔSCF core-level binding energy from a ground state and a spin-polarised core-hole run, 4 runs (64 atoms, 6 k-points): 5.1 to 12 min each on 16 vCPUs (AMD EPYC), summing to 29 min.", "r²SCAN single point (32 atoms, 12 k-points): 4 s on 4 vCPUs (AMD EPYC).", "r²SCAN ΔSCF core-level binding energy from a ground state and a spin-polarised core-hole run, 4 runs (64 atoms, 6 k-points): 21 to 58 s each on 16 vCPUs (AMD EPYC), summing to 2.6 min.", "Together these used 8.8 vCPU-hours."]}}